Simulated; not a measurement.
{"formula": "K2Li12Te7", "space_group": "P-3", "property": "electric field gradients and quadrupole couplings", "method": {"name": "r²SCAN", "program": "dft", "known_error": "In our tests on 74 crystals, 83 quadrupole couplings of various elements lay typically 10% from the measured ones, and within 25% four times in five, though small ones can be far off."}, "notes": ["The gradients are for atoms at rest. Vzz is the tensor's principal value of largest size. A coupling is the size of eQVzz/h, for the isotope's tabulated quadrupole moment Q (Stone, IAEA, INDC(NDS)-0833, 2021). A site's number counts its element's sites in the structure's order.", "Spin–orbit coupling is left out, which can move the gradients at and beside Te. In our tests it moved some heavy elements' by next to nothing, and Bi's in Bi₂Se₃ by over half.", "The remaining notes are on the crystal's structure and ground state.", "The gap in r²SCAN is typically 20 to 30% too narrow, by our tests."], "caution": "Some of these results are doubtful; see the notes after them.", "structure": {"cell": {"a": 11.35, "c": 4.512}, "sites": [["K", "2d", "1/3", "2/3", 0.2448], ["Li", "6g", 0.0532, 0.4302, 0.7508], ["Li", "6g", 0.1146, 0.2543, 0.2368], ["Te", "1a", 0, 0, 0], ["Te", "6g", 0.1099, 0.7035, 0.7426]], "relaxed_in": "r²SCAN", "starting_structure": "a calculated one from the Alexandria database"}, "values": {"sites": {"K": {"Vzz_1e21_V_per_m2": -0.84, "asymmetry": 0.0, "isotope": "39K", "quadrupole_coupling_size_MHz": 1.23, "highest_NQR_line_MHz": 0.613}, "Li1": {"Vzz_1e21_V_per_m2": -0.017, "asymmetry": 0.3, "Vzz_axis": "at right angles to c (towards a neighbouring Te)", "isotope": "7Li", "quadrupole_coupling_size_MHz": 0.016, "highest_NQR_line_MHz": 0.008}, "Li2": {"Vzz_1e21_V_per_m2": -0.087, "asymmetry": 0.76, "Vzz_axis": "towards a neighbouring Te", "isotope": "7Li", "quadrupole_coupling_size_MHz": 0.084, "highest_NQR_line_MHz": 0.046}, "Te1": {"Vzz_1e21_V_per_m2": -3.0, "asymmetry": 0.0}, "Te2": {"Vzz_1e21_V_per_m2": -4.4, "asymmetry": 0.82}}}, "ground_state": {"method": "r²SCAN", "program": "dft", "energy_above_hull_meV_per_atom": 23, "magnetic_order": "none"}, "notes_on_the_results": {"notes": ["Where the asymmetry is near 1, Vzz's sign and axis say little."]}, "run_times": {"this_property": ["r²SCAN single point with electric field gradients (21 atoms, 81 k-points): 8 s on 16 vCPUs (Intel Xeon)."]}}